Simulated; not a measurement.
{"formula": "Ag2PdAuBr6", "space_group": "P1", "property": "refractive index and optical absorption", "method": {"name": "r²SCAN+rVV10 by independent particles, moved to HSE06's gap, without excitons, local fields, phonons or spin–orbit coupling", "program": "dft", "known_error": "We have no test on magnets, and in our tests on 54 other crystals with direct gaps over 1.2 eV, it missed the refractive index measured below the gap by 3% on average."}, "notes": ["The onsets share the error of HSE06's gap. We have no test on such magnets, and in our tests on 44 magnetic insulators of 3d metals HSE06 missed the measured gap by 0.7 eV on average.", "The remaining notes are on the crystal's structure and ground state.", "Without a U, the gap in r²SCAN+rVV10 of a compound with moments on an open d shell can be several times too narrow.", "r²SCAN+rVV10 can choose the wrong magnetic order, or give one to a crystal that really has none."], "caution": "Some of these results are doubtful; see the notes after them.", "structure": {"cell": {"a": 6.36, "b": 6.825, "c": 7.467, "alpha": 73.53, "beta": 69.61, "gamma": 62.94}, "sites": [["Ag", "1a", 0, 0, 0], ["Ag", "1a", 0.2418, 0.3912, 0.4985], ["Pd", "1a", 0.5012, 0.2091, 0.9759], ["Au", "1a", 0.491, 0.7119, 0.4866], ["Br", "1a", 0.0943, 0.7166, 0.7224], ["Br", "1a", 0.2513, 0.0618, 0.2667], ["Br", "1a", 0.4151, 0.0377, 0.7749], ["Br", "1a", 0.6044, 0.3791, 0.1643], ["Br", "1a", 0.7529, 0.3494, 0.6853], ["Br", "1a", 0.9076, 0.6795, 0.2724]], "relaxed_in": "r²SCAN+rVV10", "starting_structure": "a calculated one from the Alexandria database"}, "values": {"refractive_index_at_long_wavelengths": 2.64, "electronic_permittivity": 6.95, "refractive_index_at_589_nm": 3.05, "refractive_index_at_589_nm_by_polarisation": {"at 46° from a": 2.62, "at 35° from b": 2.71, "at 49° from c": 3.73}, "birefringence_at_long_wavelengths": 0.424, "birefringence_at_589_nm": 1.109, "abbe_number": null, "onset_of_direct_absorption_at_1_per_μm_eV": 1.15, "onset_above_band_gap_eV": 0.06, "onset_of_direct_absorption_at_10_per_μm_eV": 1.18, "direct_absorption_at_589_nm_per_μm": 15, "efficiency_of_an_ideal_solar_cell_0.5_μm_thick_by_direct_absorption_percent": 25.1}, "ground_state": {"method": "r²SCAN+rVV10", "program": "dft", "energy_above_hull_meV_per_atom": 56, "magnetic_order": "antiferromagnetic"}, "notes_on_the_results": {"notes": ["Every transition is moved up by 0.70 eV, which makes the least direct gap 1.15 eV, as in HSE06. The band gap in HSE06 is 1.09 eV, and without phonons nothing is absorbed between the two.", "The transition across r²SCAN+rVV10's least direct gap is weak: its Kane energy 2|p|²/m is 0.07 eV, as a mean over polarisations. The first transition at that point whose mean Kane energy is 1 eV or more lies 2.70 eV higher. But absorption is strong just above that gap, so the transition across the least direct gap doesn't describe the edge.", "The polarisations' onsets lie close together: their spread, from where one reaches 1 per μm to where all do, is 0.02 eV.", "Up to 8 eV, the mean ε₂, smoothed by 0.1 eV, has peaks of 3.6 at 1.8 eV, 4.6 at 2.3 eV, 4.4 at 3.4 eV and 3.9 at 5.9 eV.", "Light of 589 nm lies above the direct gap, so the index there is the real part of a complex one, which we haven't tested and which can change fast with the wavelength. The mean index rises by 0.1744 from 656 to 486 nm, for an Abbe number of 11.6, which doesn't count, since the crystal absorbs at or near those wavelengths.", "Sunlight (AM1.5G) offers 44.4 mA/cm² above the band gap of 1.09 eV, of which a film 500 nm thick on a mirror, with no reflection at its front, absorbs 34.6 by direct transitions. With only the radiative loss of a perfect absorber with that gap, a film's efficiency would be 25.1%. That is as uncertain as the absorption near the edge.", "The shift exceeds the gap that it corrects, so the strength of the absorption near the edge is uncertain. Where that absorption is strong, the index is uncertain too, even at long wavelengths. In a magnet one shift for all transitions is crude, and those within an ion's own shell, which colour many such crystals, are missing. If p, d or f levels of Au form a band edge, spin–orbit coupling mixes them, which can brighten a weak or forbidden transition, though not one that parity forbids.", "The remaining notes are on the crystal's structure and ground state.", "The crystal's relaxation moved far from the starting structure."]}, "run_times": {"this_property": ["HSE06 single point with band energies (20 atoms, 18 k-points, bands at 8 k-points, spin-polarised): 2.4 min on 32 vCPUs (Intel Xeon).", "r²SCAN+rVV10 single point with independent-particle optics (20 atoms, 90 k-points, 223 bands, k·p interpolation between the k-points, spin-polarised): 2.7 min on 16 vCPUs (Intel Xeon).", "r²SCAN+rVV10 single point with independent-particle optics (20 atoms, 90 k-points, 1 k-point for the optics, 36 empty bands, spin-polarised): 2.1 min on 16 vCPUs (Intel Xeon).", "Together these used 2.6 vCPU-hours."]}}